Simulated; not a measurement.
{"formula": "Y4AuGa3", "space_group": "Pmm2", "property": "Bader charges", "method": {"name": "r²SCAN, with Bader's analysis of the density", "program": "our DFT code", "known_error": "In our tests on over 100 crystals, our DFT code's and VASP's mean charges of an element differed by 0.01 e in the median, and by about 0.3 e at most, in perchlorates, where our DFT code's match a calculation with all the electrons."}, "notes": ["Sites are numbered by element in the order of the structure's list, and are given only where an element's atoms differ by 0.05 e or more.", "A Bader charge is not an oxidation state: in a salt it's usually smaller, and in an alloy it also counts how the atoms share the space.", "Our own script averages the atoms' charges, and gives any maximum of the density on a bond between two like atoms of a non-metal or metalloid to those atoms.", "Electrons between the atoms, as in an electride, count as an atom's unless the density has a maximum there.", "The values leave out spin–orbit coupling."], "values": {"mean_charges_e": {"Y": 1.63, "Au": -2.03, "Ga": -1.5}, "charges_of_unlike_sites_e": {"Y1": 1.63, "Y2": 1.59, "Y3": 1.59, "Y4": 1.71, "Ga1": -1.44, "Ga2": -1.52, "Ga3": -1.53}, "mean_basin_volumes_Å3": {"Y": 17.5, "Au": 33.9, "Ga": 29.4}}, "structure": {"cell": {"a": 4.19, "b": 4.165, "c": 11.004}, "sites": [["Y", "1a", 0, 0, 0], ["Y", "1b", 0, 0.5, 0.2799], ["Y", "1c", 0.5, 0, 0.5016], ["Y", "1d", 0.5, 0.5, 0.7796], ["Au", "1a", 0, 0, 0.7237], ["Ga", "1b", 0, 0.5, 0.5558], ["Ga", "1c", 0.5, 0, 0.213], ["Ga", "1d", 0.5, 0.5, 0.0686]], "relaxed_in": "r²SCAN", "starting_structure": "a calculated one from the Alexandria database"}, "ground_state": {"method": "r²SCAN", "program": "our DFT code", "energy_above_hull_meV_per_atom": 33, "magnetic_order": "none"}, "run_times": {"this_property": ["Our DFT code, r²SCAN single point with Bader charges (8 atoms, 432 k-points): 35 s on 4 vCPUs (AMD EPYC)."]}}